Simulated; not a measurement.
{"material": "amorphous Ge₃₁Sb₁₁Te₅₈", "nominal_atomic_percent": {"Ge": 31.0, "Sb": 11.0, "Te": 58.0}, "how_its_cells_were_made": "A learned potential (a NEP) cooled 6 melts of about 100 atoms (starting temperature 1200 K) at 0.7 to 2.1 K/ps, under 0.3 GPa, and another, PET-MAD, annealed them. VASP, in r²SCAN+rVV10 without spin, then relaxed each glass's atoms and volume at 0 K. The melts were cooled under a load, which was chosen to bring six trial glasses near their measured densities. So fast a quench leaves more disorder than a real glass has, and the composition may really crystallise or unmix.", "cell": "Number 2 of 6. One cell's values scatter about the glass's.", "atoms_in_the_cell": {"Ge": 31, "Sb": 12, "Te": 58}, "structure": {"method": "A learned potential's quench, last relaxed in r²SCAN+rVV10 by our DFT code.", "cubic_cell_side_angstrom": 14.871, "positions_angstrom": {"Ge": [[9.95, 13.87, 14.48], [8.25, 10.33, 2.24], [4.47, 6.96, 5.67], [4.64, 12.46, 0.15], [3.46, 6.43, 11.06], [14.43, 8.34, 14.24], [8.91, 3.81, 9.97], [2.89, 0.24, 7.34], [14.63, 3.97, 10.39], [8.47, 6.37, 2.19], [13.14, 11.59, 0.36], [2.56, 4.08, 7.24], [2.58, 1.0, 12.19], [4.76, 10.12, 3.9], [8.57, 14.12, 10.05], [7.0, 1.32, 13.13], [14.39, 3.21, 6.89], [14.03, 12.49, 4.66], [6.93, 7.55, 9.78], [13.14, 9.29, 10.6], [4.07, 13.91, 4.05], [12.23, 5.28, 2.03], [14.03, 10.86, 6.87], [5.55, 8.8, 13.09], [3.63, 1.52, 1.4], [7.91, 1.48, 2.27], [5.33, 12.1, 10.91], [12.49, 1.56, 11.98], [11.83, 9.81, 3.64], [0.1, 13.66, 11.96], [6.52, 5.32, 13.0]], "Sb": [[10.99, 14.05, 2.8], [10.07, 4.44, 13.65], [0.9, 9.96, 10.7], [3.38, 11.46, 7.38], [4.29, 8.18, 2.08], [11.05, 5.62, 5.65], [7.19, 4.38, 6.01], [14.03, 3.26, 13.73], [2.3, 4.18, 4.24], [13.79, 14.8, 6.21], [10.67, 9.32, 7.64], [10.13, 1.63, 6.13]], "Te": [[7.33, 14.4, 0.36], [7.54, 4.09, 0.22], [9.42, 8.61, 3.94], [0.64, 0.54, 14.0], [7.63, 11.93, 8.49], [2.5, 11.34, 4.63], [7.98, 7.41, 12.36], [11.91, 7.34, 9.28], [6.27, 3.85, 10.88], [13.89, 9.54, 1.88], [12.1, 8.88, 12.94], [12.7, 5.12, 11.74], [12.23, 11.3, 9.09], [7.91, 2.07, 8.12], [10.62, 6.9, 0.52], [9.79, 1.87, 11.87], [8.72, 9.74, 9.79], [11.29, 14.35, 7.64], [6.08, 14.73, 10.95], [13.92, 1.55, 9.73], [10.25, 11.31, 0.71], [3.19, 10.08, 0.25], [11.54, 2.89, 0.64], [9.39, 12.45, 12.15], [1.92, 3.49, 1.42], [5.4, 1.62, 3.34], [11.28, 12.11, 4.94], [0.42, 11.5, 13.61], [8.8, 6.37, 7.3], [4.2, 6.27, 13.71], [8.41, 14.76, 4.45], [6.95, 11.3, 13.01], [12.44, 1.34, 4.09], [1.71, 3.89, 12.09], [4.75, 5.57, 7.86], [5.75, 9.19, 6.14], [6.45, 12.02, 3.29], [14.36, 4.35, 4.45], [11.84, 3.73, 7.61], [1.11, 9.28, 7.89], [4.61, 8.9, 10.39], [9.38, 3.96, 4.02], [4.47, 2.17, 13.87], [14.51, 5.91, 0.65], [13.76, 13.65, 1.95], [0.46, 5.46, 8.35], [3.32, 12.99, 12.71], [5.14, 13.87, 6.97], [2.05, 7.05, 4.73], [12.32, 13.84, 12.32], [1.37, 13.24, 8.39], [0.99, 7.37, 11.76], [2.69, 13.9, 1.6], [13.1, 8.62, 5.64], [6.9, 8.42, 0.9], [5.75, 5.71, 3.78], [1.97, 0.65, 4.93], [3.14, 2.2, 8.98]]}}, "density": {"method": "The volume that VASP's r²SCAN+rVV10 gave after the learned potential's quench.", "known_error": "It was about 4% under the measured density in 32 chalcogenide glasses and films.", "g_per_cm3": 5.61}, "thermal_conductivity": {"method": "Calculated by the harmonic theory of Allen and Feldman, in r²SCAN+rVV10 without spin, by our plane-wave PAW DFT code. That relaxed the cell's atoms again at its volume, to 0.003 eV/Å, and found its force constants by perturbation theory, at 300 eV and Γ. They were interpolated to 4×4×4 wavevectors. The long-ranged forces of the Born charges are left out in this cell, where the filled and empty levels at that k-point, which may be a defect's, lie within 0.5 eV, and the levels there are smeared by 0.05 eV. A mode's diffusivity sums its couplings to the others by the heat flux, and we gave that sum's delta function a Gaussian's standard deviation of 0.29 meV, which is four spacings of the lower half of the modes. The modes have Bose–Einstein statistics, and the structure is frozen at every temperature. Anharmonicity, the long free paths of sound waves, any electrons' heat and a film's interfaces are left out.", "known_error": "It usually reads low, and it failed its check on changes. For about 35 chalcogenide glasses and films at room temperature, it gave a median of about 0.75 of the measured value, and 0.6 to 1.15 for eight in ten. Most bulk selenides read about 0.7, as did Ge₂Sb₂Te₅, the best-measured film, while one laboratory's films and two Te-rich glasses mostly read high. It followed the changes among bulk Ge–Ga–Se glasses, but among like tellurides it did worse than assuming none. Other temperatures are unchecked, and many such glasses soften or crystallise below 600 K.", "at_300_k_w_per_m_k": 0.157, "along_x_y_and_z_at_300_k_w_per_m_k": [0.156, 0.166, 0.149], "by_temperature_w_per_m_k": {"100 K": 0.147, "150 K": 0.153, "200 K": 0.155, "250 K": 0.156, "300 K": 0.157, "400 K": 0.157, "500 K": 0.158, "600 K": 0.158}}, "notes_on_the_results": {"remarks": ["4 of the 6 melts showed Bragg peaks at first, and ended amorphous only when cooled again, faster."]}, "run_times": ["r²SCAN+rVV10 relaxation, perturbation theory and Allen–Feldman sums in our DFT code (101 atoms): 2,940 s on 16 vCPUs (AMD EPYC)."]}